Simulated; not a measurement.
{"formula": "Sr3CaO4", "space_group": "Cmmm", "property": "point defect", "of": {"defect": "Ca vacancy"}, "method": {"name": "r²SCAN supercell at one k-point, searched from several starting structures in PBEsol, corrected for its size, and set against HSE06's band edges", "program": "VASP 6.6.1, with our DFT code for the band edges and the permittivity, and pydefect 0.10.1 for the correction", "known_error": "This sort of defect wasn't checked systematically, but donors' levels deeper than 0.1 eV were 0.4 eV from measured ones on average, and anion vacancies' 0.6 eV, and localised holes were up to 0.8 eV too deep; formation energies were 0.5 eV off for Schottky and Frenkel pairs, nearly all in halides, and a like calculation of neutral oxygen vacancies was 0.8 eV off."}, "notes": ["Charges from +2 to −2 were calculated, in a supercell of 48 atoms whose images lie 9.5 Å apart. There, at one mean-value k-point, away from Γ, VASP relaxed 24 defect structures with PBEsol, and then, with r²SCAN, the best at each charge that the defect held. A relaxation stops, often at its first step in the second functional, once it is predicted to gain under 4 meV more in the first or 8 meV in the second, and that gain is counted. One that runs out of steps may have up to 50 meV left. The size correction (after Kumagai and Oba) uses a static permittivity of 17.9 to 18.6 by axis.", "At a charge of 0 or above, the vacancy's holes can bond the anions around it in many ways. So further starting structures brought those anions together, or moved one towards the empty site. The most promising new structures, if any, were also relaxed in r²SCAN, and count where it finds them clearly lower. A still lower one isn't ruled out.", "Each charge's spin was chosen at a k-point that splits degenerate levels, and in PBEsol unless another came close there, so a higher one may be the true one. Only the nearest neighbours are listed, so longer bonds may be left out. HSE06 often makes so wide a gap too narrow, by a few tenths of an eV or, in the widest, by over 2 eV, so levels may lie further from one edge or both than is given, and one just inside the true gap may be missed. The edges' error also passes into the formation energies of charged states, and of those with a shallow or localised carrier.", "The remaining notes are on the crystal's structure and ground state.", "The gap in r²SCAN is typically 20 to 30% too narrow, by our tests."], "caution": "Some of these results are doubtful; see the notes after them.", "structure": {"cell": {"a": 7.181, "b": 10.146, "c": 3.587}, "sites": [["Sr", "2a", 0, 0, 0], ["Sr", "4f", 0.25, 0.25, 0.5], ["Ca", "2b", 0.5, 0, 0], ["O", "4h", 0.2589, 0, 0.5], ["O", "4i", 0, 0.2551, 0]], "relaxed_in": "r²SCAN", "starting_structure": "a calculated one from the Alexandria database"}, "values": {"host_band_gap_eV": 4.81, "stable_charges": null, "transition_levels": [{"charges": "0/-1", "above_valence_band_eV": null, "below_conduction_band_eV": null}, {"charges": "-1/-2", "above_valence_band_eV": 1.46, "below_conduction_band_eV": 3.36, "kind": "hole localised at the defect"}], "formation_energy_with_fermi_level_at_valence_band_top_eV": {"+2": 3.1, "0": null, "-1": 3.83, "-2": 5.28}, "formation_energy_with_fermi_level_in_mid_gap_eV": 0.47, "growth_for_these_energies": {"favours_the_defect": "most", "chemical_potentials_from_elements_at_0_K_eV": {"Ca": -5.34}, "in_equilibrium_with": ["the phases into which the crystal would decompose, in its place", "O₂ gas at 1000 K and 1 bar", "solid CaO from the Materials Project"]}, "opposite_growth": {"chemical_potentials_from_elements_at_0_K_eV": {"Ca": -0.49}, "in_equilibrium_with": ["the phases into which the crystal would decompose, in its place", "elemental Sr", "solid CaO from the Materials Project", "solid SrO from the Materials Project"], "adds_to_formation_energy_eV": 4.85}, "unpaired_electrons": {"-1": 1, "-2": 0}, "capture_of_a_carrier": {"charge_before": -1, "captures": "electron", "zero_phonon_line_eV": 3.36, "relaxation_energy_eV": 0.73, "mean_phonon_energy_meV": 42, "huang_rhys_factor": 17.2, "classical_barrier_to_nonradiative_capture_eV": 2.38, "emission_peak_if_radiative_eV": 2.63, "emission_width_at_300_K_eV": 0.5}}, "ground_state": {"method": "r²SCAN", "program": "our DFT code", "energy_above_hull_meV_per_atom": 27, "magnetic_order": "none"}, "notes_on_the_results": {"notes": ["Aligned by the mean electrostatic potential, HSE06's valence-band top lies 0.75 eV below r²SCAN's, and its conduction-band bottom 0.32 eV above r²SCAN's, whose gap is 3.74 eV with the supercell's settings. Unless it is said below, a deep level stays put while those edges move, so its depth changes by that edge's shift.", "The level (0/−1) isn't given: a further hole may well be held like the one before it, but this method can't show how deeply. At the level (−1/−2) the hole is localised on a pair of O that were 4.76 Å apart. Its energy is taken from the orbital that it empties, in the distorted cell with that orbital filled, since r²SCAN would spread it out, and moves with the valence-band top from r²SCAN to HSE06.", "At a charge of −2, its 6 nearest O (at first 2.49 Å away) move about 0.25 Å outwards. At a charge of +2, with two unpaired electrons and 80% of the atoms' spin on four O, one O atom nearby moves 2.1 Å, and then has 1 O at 1.38 Å. At a charge of −1 the defect has the localised hole. It is shared by two O, which close from 4.76 to 4.63 Å and hold 40% of its orbital each.", "These energies put the crystal 27 meV per atom above its competing phases of other formulas, which is within the functional's error, so it is taken as level with them, which narrows the chemical potentials' range or fixes them.", "At a charge of −1 the defect can capture an electron from the conduction-band bottom, which frees 3.36 eV. The atoms then move, by 1.6 amu^½ Å in mass-weighted distance, and give 0.73 eV to phonons, so the emission peaks at 2.63 eV. Of that relaxation, 0.48 eV is the correction for the cell's size, mostly for the ions' polarisation beyond it. The motion and its forces are only those within the cell. By the forces that set off that motion, the phonons' mean energy is 42 meV, and so the Huang–Rhys factor is 17. That makes the band 0.41 eV wide at half its height in the cold, and 0.50 eV at 300 K. The two states' parabolas cross 2.4 eV up, which is the classical barrier to capture without light. Any error in HSE06's gap passes into these energies. Stiff modes rule the phonons' mean energy, so the Huang–Rhys factor is a lower bound. In our tests in GaN, this method's emission peaks were 0.15 to 0.9 eV too low.", "These further numbers aren't settled. By r²SCAN's own states, at +2, +1, 0, −1 and −2, without the trapped one, (0/−1) lies 0.66 eV inside the valence band, and (+2/−1) lies 0.31 eV above the valence-band top.", "With the Fermi level at the conduction-band bottom, Sr on Ca's site and a distant vacancy of Sr together cost 0.7 eV less, so there this vacancy may turn into such a pair. By this method a hole also traps itself in the perfect crystal, by 0.36 eV, so no more than the rest of its depth binds it to the defect. Whether a charge more positive than 0 is stable isn't known, since that turns on an energy that this method can't give.", "These numbers aren't settled, and are only for information. The charges that came out stable are +2, −1 and −2. With the Fermi level at the valence-band top, the formation energy came out at 3.58 eV at a charge of +1 and 3.78 eV or less at 0. A bound isn't a run's energy, but that of the next charge with a weakly bound carrier added. Counted from the valence-band top, the runs put the level (+2/−1) at 0.24 eV.", "O₂ is taken as no richer than at 1000 K and 1 bar, and all else is at 0 K. With the Fermi level less than 2.17 eV below the conduction-band bottom its energy is below zero, so it would form until it had pushed the Fermi level back."]}, "run_times": {"this_property": ["Our DFT code, r²SCAN single point (8 atoms, 80 k-points): 5 s on 4 vCPUs (AMD EPYC).", "Our DFT code, HSE06 single point with band energies, 2 runs (8 atoms, 54 k-points, bands at 1 k-point): 17 to 18 s each on 16 vCPUs (AMD EPYC).", "Our DFT code, r²SCAN single point with band energies (8 atoms, 128 k-points, bands at 4 k-points): 6 s on 4 vCPUs (AMD EPYC).", "Our DFT code, r²SCAN DFPT Γ-point phonons, permittivity and Born charges with their ground state (8 atoms, 80 k-points, further k-points of its own for the field's response): 9 s on 16 vCPUs (AMD EPYC).", "pydefect, finite-size charge corrections, 28 runs: 2 to 5 s each on 4 vCPUs, summing to 74 s.", "Its runs, timed or not, include those on the perfect crystal, and any on an element, but not those behind its hull of competing phases."]}}